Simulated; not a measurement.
{"formula": "ZnSnWO6", "space_group": "P-31c", "property": "infrared spectrum", "method": {"name": "r²SCAN, from the harmonic vibrations at Γ and the Born charges", "program": "dft", "known_error": "In our tests of r²SCAN on 200 measured infrared and Raman lines of 41 crystals, half of the frequencies were within 1.6% and nine in ten within 7%, soft ones worst, but no intensity was compared with a measurement."}, "notes": ["By symmetry, the optical modes are 3A1g + 8Eg, seen in Raman spectra alone; 5A2u + 9Eu, seen in infrared spectra alone; and 4A1u + 5A2g, seen in neither.", "Only a few kinds of bond are examined in naming a mode's motion, so it may also stretch others.", "The lines are at their harmonic, transverse frequencies. Stability away from Γ wasn't calculated. Intensities are areas, averaged over directions and for a mole of the formula as it's written. A relative one has the largest as 100, and is null where symmetry forbids the line. Brackets give the direction of the field that is absorbed. Only the main shares of the kinetic energy are given.", "The values leave out spin–orbit coupling.", "The remaining notes are on the crystal's structure and ground state.", "The gap in r²SCAN is typically 20 to 30% too narrow, by our tests."], "caution": "Some of these results are doubtful; see the notes after them.", "structure": {"cell": {"a": 5.073, "c": 9.018}, "sites": [["Zn", "2c", "1/3", "2/3", 0.25], ["Sn", "2b", 0, 0, 0], ["W", "2d", "2/3", "1/3", 0.25], ["O", "12i", 0.0272, 0.3499, 0.6298]], "relaxed_in": "r²SCAN", "starting_structure": "a calculated one from the Alexandria database"}, "values": {"infrared_active_lines": 14, "strongest_line_cm-1": 643, "its_intensity_km_per_mol": 2217, "total_intensity_km_per_mol": 11338, "highest_polar_longitudinal_frequency_cm-1": 792, "lines": [{"frequency_cm-1": 58, "symmetry": "A2g", "relative_intensity": null, "raman_active": false, "kinetic_energy": "Zn 78%, W 21%"}, {"frequency_cm-1": 61, "symmetry": "A2u (∥ c)", "relative_intensity": 2, "raman_active": false, "kinetic_energy": "Zn 75%, W 23%"}, {"frequency_cm-1": 119, "symmetry": "Eg", "relative_intensity": null, "raman_active": true, "kinetic_energy": "W 50%, Zn 34%, O 17%"}, {"frequency_cm-1": 136, "symmetry": "Eu (⊥ c)", "relative_intensity": 29, "raman_active": false, "kinetic_energy": "Sn 72%, O 21%"}, {"frequency_cm-1": 159, "symmetry": "A2g", "relative_intensity": null, "raman_active": false, "kinetic_energy": "W 62%, O 20%, Zn 18%"}, {"frequency_cm-1": 179, "symmetry": "A2u (∥ c)", "relative_intensity": 33, "raman_active": false, "kinetic_energy": "O 49%, Sn 48%"}, {"frequency_cm-1": 184, "symmetry": "Eu (⊥ c)", "relative_intensity": 1, "raman_active": false, "kinetic_energy": "Zn 58%, O 25%, Sn 16%"}, {"frequency_cm-1": 205, "symmetry": "Eg", "relative_intensity": null, "raman_active": true, "kinetic_energy": "Zn 54%, O 27%, W 20%"}, {"frequency_cm-1": 219, "symmetry": "Eu (⊥ c)", "relative_intensity": 2, "raman_active": false, "kinetic_energy": "Sn 44%, W 28%, O 28%"}, {"frequency_cm-1": 227, "symmetry": "A1u", "relative_intensity": null, "raman_active": false, "kinetic_energy": "Sn 92%"}, {"frequency_cm-1": 244, "symmetry": "Eu (⊥ c)", "relative_intensity": 85, "raman_active": false, "kinetic_energy": "O 79%, Zn 20%"}, {"frequency_cm-1": 259, "symmetry": "Eg", "relative_intensity": null, "raman_active": true, "kinetic_energy": "O 83%, W 17%"}, {"frequency_cm-1": 281, "symmetry": "Eg", "relative_intensity": null, "raman_active": true, "kinetic_energy": "O 81%"}, {"frequency_cm-1": 300, "symmetry": "Eu (⊥ c)", "relative_intensity": 31, "raman_active": false, "kinetic_energy": "O 48%, Sn 25%, W 22%"}, {"frequency_cm-1": 307, "symmetry": "A2u (∥ c)", "relative_intensity": 16, "raman_active": false, "kinetic_energy": "O 42%, W 31%, Sn 18%"}, {"frequency_cm-1": 353, "symmetry": "Eu (⊥ c)", "relative_intensity": 71, "raman_active": false, "kinetic_energy": "O 86%"}, {"frequency_cm-1": 369, "symmetry": "A2g", "relative_intensity": null, "raman_active": false, "kinetic_energy": "O 89%"}, {"frequency_cm-1": 380, "symmetry": "Eg", "relative_intensity": null, "raman_active": true, "kinetic_energy": "O 96%"}, {"frequency_cm-1": 408, "symmetry": "A2g", "relative_intensity": null, "raman_active": false, "kinetic_energy": "O 98%"}, {"frequency_cm-1": 412, "symmetry": "A2u (∥ c)", "relative_intensity": 15, "raman_active": false, "kinetic_energy": "O 92%"}, {"frequency_cm-1": 423, "symmetry": "A1u", "relative_intensity": null, "raman_active": false, "kinetic_energy": "O 100%"}, {"frequency_cm-1": 448, "symmetry": "A1g", "relative_intensity": null, "raman_active": true, "kinetic_energy": "O 100%"}, {"frequency_cm-1": 458, "symmetry": "Eu (⊥ c)", "relative_intensity": 32, "raman_active": false, "kinetic_energy": "O 96%"}, {"frequency_cm-1": 486, "symmetry": "Eg", "relative_intensity": null, "raman_active": true, "kinetic_energy": "O 99%"}, {"frequency_cm-1": 489, "symmetry": "A1g", "relative_intensity": null, "raman_active": true, "kinetic_energy": "O 100%"}, {"frequency_cm-1": 511, "symmetry": "A1u", "relative_intensity": null, "raman_active": false, "kinetic_energy": "O 94%"}, {"frequency_cm-1": 575, "symmetry": "A2u (∥ c)", "relative_intensity": 92, "raman_active": false, "kinetic_energy": "O 96%", "motion": "stretches W–O"}, {"frequency_cm-1": 575, "symmetry": "Eg", "relative_intensity": null, "raman_active": true, "kinetic_energy": "O 98%", "motion": "stretches W–O"}, {"frequency_cm-1": 599, "symmetry": "Eg", "relative_intensity": null, "raman_active": true, "kinetic_energy": "O 100%", "motion": "stretches W–O"}, {"frequency_cm-1": 643, "symmetry": "Eu (⊥ c)", "relative_intensity": 100, "raman_active": false, "kinetic_energy": "O 98%", "motion": "stretches W–O"}, {"frequency_cm-1": 661, "symmetry": "Eu (⊥ c)", "relative_intensity": 0, "raman_active": false, "kinetic_energy": "O 99%", "motion": "stretches W–O"}, {"frequency_cm-1": 790, "symmetry": "A2g", "relative_intensity": null, "raman_active": false, "kinetic_energy": "O 92%", "motion": "stretches W–O"}, {"frequency_cm-1": 847, "symmetry": "A1u", "relative_intensity": null, "raman_active": false, "kinetic_energy": "O 98%", "motion": "stretches W–O"}, {"frequency_cm-1": 851, "symmetry": "A1g", "relative_intensity": null, "raman_active": true, "kinetic_energy": "O 100%", "motion": "stretches W–O"}]}, "ground_state": {"method": "r²SCAN", "program": "dft", "energy_above_hull_meV_per_atom": 110, "magnetic_order": "none"}, "notes_on_the_results": {"notes": ["The second strongest line, at 575 cm⁻¹, is 92% as strong as the strongest, so a small error could make them change places.", "The Born charges, as means over directions and each element's atoms, are 2.30 for Zn, 5.32 for Sn, 7.91 for W and −2.59 for O. A line's dipole needn't follow from the mean Born charges, since their principal values run from 1.41 to 2.74 for Zn and from −4.47 to −1.32 for O."]}, "run_times": {"this_property": ["r²SCAN DFPT Γ-point phonons, permittivity and Born charges with their ground state (18 atoms, 75 k-points, further k-points of its own for the field's response): 19 s on 16 vCPUs (AMD EPYC)."]}}